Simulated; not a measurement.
{"formula": "Ca2ScMn6Si6", "space_group": "I4/mmm", "property": "altermagnetism and spin splitting", "method": {"name": "r²SCAN", "program": "dft", "known_error": "Its classing of a given order agreed with a second analysis for all 137 antiferromagnets in our tests, so it is as sure as the calculated order and structure."}, "notes": ["These values belong to the calculated collinear order, which may well not be the real one, and another order would have others.", "The remaining notes are on the crystal's structure and ground state.", "r²SCAN can give a metal moments that are too large, or that the real one lacks, and can choose the wrong order.", "r²SCAN's large moments on Mn made several metals' volumes over 5% too large in our tests."], "values": {"is_altermagnet": false, "largest_spin_moment_within_a_sphere_μB": 3.38}, "structure": {"cell": {"a": 4.021, "c": 31.179}, "sites": [["Ca", "4e", 0, 0, 0.3346], ["Sc", "2a", 0, 0, 0], ["Mn", "4d", 0, 0.5, 0.25], ["Mn", "8g", 0, 0.5, 0.0808], ["Si", "4e", 0, 0, 0.1264], ["Si", "4e", 0, 0, 0.2043], ["Si", "4e", 0, 0, 0.4629]], "relaxed_in": "r²SCAN", "starting_structure": "a calculated one, made by putting other elements into a structure from the Materials Project or the Crystallography Open Database and relaxing it with the learned potential PET-OMat"}, "ground_state": {"method": "r²SCAN", "program": "dft", "energy_above_hull_meV_per_atom": 31, "magnetic_order": "antiferromagnetic"}, "notes_on_the_results": {"notes": ["In the calculated order, spins are opposed in all of the Mn1–Mn1 pairs at 2.84 Å and in all of the Mn2–Mn2 pairs at 2.84 Å. An element's sites are numbered as they come in the structure. The real crystal's pattern can be another.", "It isn't an altermagnet, since an inversion takes one spin's atoms to the other's, which makes the two spins' bands the same at every k-point. None of the orders that were searched is one."]}}